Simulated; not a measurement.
{"material": "amorphous Ga₀.₈Si₀.₂O₁.₁₆N₀.₂₉ on GaN", "family": "amorphous insulators on GaN and silicon carbide", "design": {"channel": "GaN", "host": "Ga", "guest": "Si", "share": 0.2, "nitrogen": 0.2}, "what": "one cell of amorphous Ga₀.₈Si₀.₂O₁.₁₆N₀.₂₉", "formula": "Ga41N15O59Si10", "method": "Quenched from the melt with the learned potential PET-MAD, which also gave the vibrations, and relaxed with its cell in r²SCAN (our DFT code). The gap with vibrations is from one snapshot, so its difference from the gap at rest is noisy. A gap is at Γ. It passes over one filled level for every 20 anions, and up to as many empty ones that are spread over fewer than ten atoms. The optical permittivity is from r²SCAN in VASP.", "check_against_measurements": {"summary": "Barriers for holes were compared with 18 photoemission values from three groups, mostly of simple oxides on GaN. A change of insulator within one group's values was 0.63 eV off, against 1.03 eV for predicting no change, but among the metal oxides alone it was hardly better than predicting no change. Barriers for electrons failed the same check (1.6 eV off, no better than no change), and oxynitrides, the interface's own dipole and the other properties are unchecked.", "properties": {"barrier for holes": {"bar": "missed, with an error in a change of 0.63 eV, where 0.5 was allowed and predicting no change gives 1.03", "least_change_taken_as_resolved": "0.65 eV"}}, "failed": {"barrier for electrons": "an error in a change of 1.63 eV, against a bar of 0.50 and 1.60 for predicting no change"}}, "known_limit": "Against 12 measured cases on GaN and SiC, ten of this method's conduction edges were within about 0.8 eV, as often high as low. MgO's was about 3 eV too low, and that of an oxide of Al and Ti 1.5 eV too high. So a change in the barrier for electrons between insulators was no better than predicting none.", "caveats": ["By our own rule, a cell is partly crystallised if its cations' strongest Bragg peak is over half a perfect crystal's. Glassy ones have 0.15 to 0.4 of it, and some lie between.", "The hybrid's gaps of these glasses can miss those of real films by about 2 eV either way. Silica's is 9.9 eV against a measured 8.9 (Afanas'ev and Stesmans, 2000), and MgO's barriers on GaN are 2.3 eV for holes and 0.1 for electrons, against a measured 1.2 and 2.8 (Supardan and colleagues, 2019)."], "quench_ps": 15.0, "partly_crystallised": false, "density_g_cm3": 4.214, "optical_permittivity_zz": 3.322, "gap_ev": {"r2scan": 2.553, "hse06": 3.567, "dielectric_dependent_pbe0": 4.769, "dielectric_dependent_pbe0_with_vibrations": 4.547}, "cations": {"Ga": {"anions_around": 4.122, "median_bond_angstrom": 1.886}, "Si": {"anions_around": 4.0, "median_bond_angstrom": 1.663}}, "largest_force_left_ev_angstrom": 0.044, "structure_from_learned_potential": {"lattice_angstrom": [[11.968, 0.0, 0.0], [0.0, 11.968, 0.0], [0.0, 0.0, 11.968]], "sites_fractional": [["Si", 0.7848, 0.3452, 0.2836], ["O", 0.8712, 0.1016, 0.5893], ["N", 0.4115, 0.5614, 0.0213], ["O", 0.1722, 0.2591, 0.9187], ["O", 0.8865, 0.4229, 0.2473], ["O", 0.9022, 0.3433, 0.5938], ["O", 0.3856, 0.7252, 0.7792], ["Ga", 0.0987, 0.6469, 0.3399], ["N", 0.7701, 0.8227, 0.2578], ["Si", 0.878, 0.6696, 0.5127], ["O", 0.2138, 0.3775, 0.0982], ["N", 0.5374, 0.0945, 0.1513], ["N", 0.982, 0.4869, 0.9998], ["N", 0.2926, 0.1141, 0.7033], ["Ga", 0.9976, 0.7836, 0.671], ["O", 0.0318, 0.1614, 0.7628], ["Ga", 0.8467, 0.954, 0.536], ["Ga", 0.8609, 0.4346, 0.9036], ["Si", 0.7212, 0.3043, 0.0337], ["Si", 0.6506, 0.8955, 0.2941], ["O", 0.5235, 0.1156, 0.4477], ["Ga", 0.7327, 0.0907, 0.6883], ["Ga", 0.3701, 0.6064, 0.4127], ["Ga", 0.1876, 0.1871, 0.7864], ["Ga", 0.2385, 0.2189, 0.0643], ["Si", 0.2979, 0.9483, 0.0044], ["Ga", 0.0286, 0.7859, 0.1424], ["O", 0.8137, 0.0178, 0.8004], ["O", 0.649, 0.6765, 0.0904], ["Ga", 0.5859, 0.3374, 0.6548], ["Ga", 0.844, 0.6916, 0.3093], ["Ga", 0.015, 0.2982, 0.6848], ["O", 0.6979, 0.4386, 0.0192], ["O", 0.5237, 0.3691, 0.7879], ["Si", 0.5525, 0.4407, 0.322], ["Si", 0.4608, 0.2371, 0.4503], ["Ga", 0.5691, 0.0748, 0.9989], ["O", 0.7122, 0.7873, 0.8006], ["O", 0.334, 0.0762, 0.0415], ["O", 0.3775, 0.7266, 0.5307], ["Ga", 0.6238, 0.5849, 0.5132], ["O", 0.4695, 0.3097, 0.561], ["Ga", 0.6748, 0.6321, 0.7815], ["N", 0.8583, 0.7946, 0.5843], ["Si", 0.0945, 0.0226, 0.1426], ["O", 0.1811, 0.9371, 0.075], ["Ga", 0.7786, 0.7463, 0.103], ["N", 0.0747, 0.7476, 0.9976], ["O", 0.6584, 0.9565, 0.991], ["N", 0.6936, 0.9625, 0.5989], ["Ga", 0.1949, 0.184, 0.3397], ["Ga", 0.5557, 0.985, 0.5235], ["O", 0.1936, 0.5033, 0.9081], ["Ga", 0.805, 0.2349, 0.5306], ["Ga", 0.493, 0.2601, 0.8825], ["O", 0.3579, 0.9357, 0.2614], ["O", 0.7593, 0.6393, 0.4428], ["O", 0.6219, 0.2282, 0.9754], ["O", 0.9387, 0.9674, 0.4117], ["Ga", 0.4305, 0.6495, 0.8938], ["O", 0.464, 0.9259, 0.6486], ["O", 0.9865, 0.393, 0.8035], ["Ga", 0.1926, 0.4205, 0.2472], ["Ga", 0.0732, 0.9894, 0.4966], ["O", 0.187, 0.8856, 0.4612], ["O", 0.0156, 0.9439, 0.6368], ["O", 0.5746, 0.5989, 0.8873], ["O", 0.3784, 0.2998, 0.978], ["Ga", 0.8216, 0.4638, 0.6499], ["Ga", 0.9671, 0.0266, 0.7646], ["O", 0.4942, 0.1011, 0.859], ["O", 0.5875, 0.8816, 0.4114], ["O", 0.094, 0.5405, 0.2276], ["O", 0.1345, 0.7294, 0.6532], ["O", 0.3851, 0.8552, 0.0619], ["Ga", 0.2467, 0.1887, 0.5756], ["O", 0.131, 0.3187, 0.3353], ["O", 0.6872, 0.4299, 0.3318], ["Ga", 0.9554, 0.5183, 0.154], ["O", 0.8325, 0.2942, 0.9573], ["Ga", 0.6571, 0.147, 0.2248], ["N", 0.9065, 0.6701, 0.1647], ["O", 0.1664, 0.2964, 0.6605], ["Ga", 0.71, 0.8117, 0.6463], ["O", 0.853, 0.8222, 0.9801], ["O", 0.7225, 0.0201, 0.2888], ["O", 0.1003, 0.1464, 0.0955], ["Si", 0.9799, 0.8126, 0.9148], ["O", 0.1486, 0.033, 0.275], ["Ga", 0.5924, 0.5457, 0.0415], ["O", 0.9596, 0.7314, 0.8088], ["N", 0.5099, 0.54, 0.4173], ["Ga", 0.2246, 0.752, 0.5408], ["N", 0.7357, 0.2669, 0.1722], ["O", 0.7826, 0.5157, 0.7941], ["Ga", 0.3144, 0.4387, 0.9917], ["O", 0.6764, 0.4599, 0.5942], ["O", 0.0146, 0.9366, 0.8771], ["N", 0.9798, 0.9403, 0.1582], ["O", 0.3075, 0.9369, 0.8727], ["N", 0.6082, 0.6871, 0.6375], ["O", 0.5282, 0.4875, 0.1939], ["O", 0.9074, 0.579, 0.6053], ["O", 0.317, 0.5091, 0.2837], ["Ga", 0.4005, 0.579, 0.1768], ["Ga", 0.3945, 0.088, 0.1904], ["O", 0.2969, 0.1979, 0.2186], ["Ga", 0.8742, 0.9488, 0.2692], ["Ga", 0.464, 0.7628, 0.6546], ["O", 0.8041, 0.251, 0.3806], ["Ga", 0.0842, 0.3831, 0.9264], ["O", 0.5596, 0.8675, 0.1983], ["N", 0.967, 0.6876, 0.4067], ["N", 0.6945, 0.2292, 0.6425], ["Ga", 0.7523, 0.9052, 0.8913], ["O", 0.3988, 0.7181, 0.2444], ["O", 0.325, 0.2085, 0.4429], ["Si", 0.4296, 0.8387, 0.1902], ["Ga", 0.083, 0.6039, 0.9536], ["Ga", 0.3914, 0.0147, 0.7673], ["O", 0.218, 0.6352, 0.4354], ["O", 0.5027, 0.3121, 0.3419], ["Ga", 0.2131, 0.8952, 0.309], ["O", 0.1435, 0.7718, 0.2504], ["O", 0.1346, 0.1261, 0.4815]]}, "structure_after_r2scan": {"lattice_angstrom": [[12.106, 0.068, 0.225], [0.068, 11.718, 0.32], [0.225, 0.32, 11.94]], "sites_fractional": [["Si", 0.781, 0.3415, 0.2773], ["O", 0.8751, 0.0997, 0.5936], ["N", 0.3418, 0.593, 0.0226], ["O", 0.1652, 0.2618, 0.9112], ["O", 0.8932, 0.4013, 0.2351], ["O", 0.9006, 0.3475, 0.5869], ["O", 0.3877, 0.7317, 0.7764], ["Ga", 0.1032, 0.6352, 0.3493], ["N", 0.7766, 0.815, 0.2638], ["Si", 0.8805, 0.6673, 0.5238], ["O", 0.1968, 0.3808, 0.0964], ["N", 0.5366, 0.0845, 0.1589], ["N", 0.9742, 0.4886, 0.9922], ["N", 0.2959, 0.121, 0.7032], ["Ga", 0.9982, 0.7766, 0.6765], ["O", 0.0319, 0.1648, 0.7535], ["Ga", 0.8496, 0.9543, 0.5371], ["Ga", 0.8508, 0.4331, 0.9114], ["Si", 0.715, 0.2998, 0.041], ["Si", 0.6559, 0.8864, 0.2985], ["O", 0.5469, 0.1248, 0.4193], ["Ga", 0.7313, 0.0829, 0.6918], ["Ga", 0.3764, 0.6133, 0.4033], ["Ga", 0.1838, 0.1915, 0.7801], ["Ga", 0.2343, 0.226, 0.058], ["Si", 0.3072, 0.9512, 0.0099], ["Ga", 0.0404, 0.7772, 0.1461], ["O", 0.8151, 0.0013, 0.7955], ["O", 0.6752, 0.6969, 0.0602], ["Ga", 0.5842, 0.3334, 0.6525], ["Ga", 0.8542, 0.6802, 0.3174], ["Ga", 0.016, 0.3074, 0.6744], ["O", 0.7124, 0.4423, 0.0273], ["O", 0.513, 0.3784, 0.7775], ["Si", 0.5597, 0.4589, 0.3107], ["Si", 0.4693, 0.2428, 0.4376], ["Ga", 0.5687, 0.0807, 0.0032], ["O", 0.7068, 0.7749, 0.807], ["O", 0.3363, 0.0827, 0.0405], ["O", 0.3777, 0.726, 0.5296], ["Ga", 0.6235, 0.5884, 0.5143], ["O", 0.4799, 0.3009, 0.5528], ["Ga", 0.6531, 0.6222, 0.7907], ["N", 0.8608, 0.7932, 0.5929], ["Si", 0.0981, 0.0194, 0.1456], ["O", 0.1897, 0.9351, 0.0808], ["Ga", 0.7972, 0.7515, 0.1112], ["N", 0.0792, 0.7472, 0.9998], ["O", 0.653, 0.9587, 0.9848], ["N", 0.6961, 0.9625, 0.5956], ["Ga", 0.1967, 0.1774, 0.3384], ["Ga", 0.565, 0.9892, 0.5169], ["O", 0.1757, 0.5056, 0.8828], ["Ga", 0.8067, 0.2382, 0.5352], ["Ga", 0.4832, 0.2725, 0.8853], ["O", 0.3604, 0.9345, 0.2687], ["O", 0.7653, 0.6397, 0.4541], ["O", 0.6079, 0.2428, 0.9832], ["O", 0.9412, 0.9706, 0.4102], ["Ga", 0.4148, 0.6612, 0.9032], ["O", 0.4672, 0.9364, 0.642], ["O", 0.9726, 0.3928, 0.7954], ["Ga", 0.196, 0.4168, 0.2478], ["Ga", 0.0761, 0.9816, 0.4912], ["O", 0.1847, 0.8719, 0.4612], ["O", 0.0204, 0.9373, 0.6346], ["O", 0.5549, 0.5931, 0.9097], ["O", 0.3648, 0.3159, 0.9755], ["Ga", 0.8128, 0.4568, 0.659], ["Ga", 0.9654, 0.0295, 0.7518], ["O", 0.4943, 0.1116, 0.861], ["O", 0.5894, 0.8746, 0.418], ["O", 0.0934, 0.5355, 0.2349], ["O", 0.129, 0.709, 0.6567], ["O", 0.3978, 0.8611, 0.0704], ["Ga", 0.252, 0.1904, 0.5693], ["O", 0.1352, 0.315, 0.346], ["O", 0.6934, 0.4474, 0.3081], ["Ga", 0.9648, 0.511, 0.1506], ["O", 0.8237, 0.2831, 0.9607], ["Ga", 0.6368, 0.1439, 0.2502], ["N", 0.9153, 0.6635, 0.1718], ["O", 0.1664, 0.3022, 0.6462], ["Ga", 0.7099, 0.807, 0.6518], ["O", 0.8613, 0.8326, 0.982], ["O", 0.7233, 0.0135, 0.291], ["O", 0.1019, 0.1473, 0.0965], ["Si", 0.9887, 0.8213, 0.9204], ["O", 0.1489, 0.0268, 0.2772], ["Ga", 0.6188, 0.5599, 0.0516], ["O", 0.9724, 0.7247, 0.8241], ["N", 0.5188, 0.5518, 0.4098], ["Ga", 0.2251, 0.7364, 0.5461], ["N", 0.7207, 0.2607, 0.1805], ["O", 0.7618, 0.5053, 0.8002], ["Ga", 0.2864, 0.4543, 0.9827], ["O", 0.6764, 0.4565, 0.5905], ["O", 0.0244, 0.9423, 0.866], ["N", 0.9863, 0.9341, 0.1617], ["O", 0.3201, 0.9371, 0.879], ["N", 0.604, 0.6859, 0.6413], ["O", 0.5292, 0.5128, 0.1803], ["O", 0.9027, 0.5761, 0.6238], ["O", 0.3213, 0.4995, 0.2831], ["Ga", 0.3843, 0.5832, 0.1664], ["Ga", 0.3924, 0.0914, 0.1881], ["O", 0.2936, 0.2021, 0.2139], ["Ga", 0.8769, 0.9453, 0.2712], ["Ga", 0.4625, 0.7686, 0.647], ["O", 0.7878, 0.2534, 0.3869], ["Ga", 0.0715, 0.3851, 0.9125], ["O", 0.5664, 0.8509, 0.2092], ["N", 0.9719, 0.6804, 0.4157], ["N", 0.6985, 0.2293, 0.6533], ["Ga", 0.7468, 0.8914, 0.8948], ["O", 0.3953, 0.7144, 0.252], ["O", 0.3389, 0.2039, 0.4364], ["Si", 0.4359, 0.8396, 0.1995], ["Ga", 0.0675, 0.6133, 0.927], ["Ga", 0.3973, 0.0241, 0.7687], ["O", 0.2246, 0.6247, 0.4388], ["O", 0.5084, 0.3283, 0.3297], ["Ga", 0.2162, 0.885, 0.3093], ["O", 0.1507, 0.7621, 0.2532], ["O", 0.148, 0.116, 0.4824]]}, "run_times": ["r²SCAN and HSE06 on the channel's crystal in our DFT code (4 atoms): 11 s on 16 vCPUs (Intel Xeon).", "melt, quench and vibrations of the glass with PET-MAD, 6 runs (125 atoms): 1,916 to 2,799 s each on 4 vCPUs (AMD EPYC).", "r²SCAN relaxation of the glass in our DFT code, 6 runs (125 atoms): 270 to 774 s each on 16 vCPUs (AMD EPYC, Intel Xeon).", "levels of the glass in our DFT code, once with HSE06 and twice with dielectric-dependent PBE0, 6 runs (125 atoms): 382 to 780 s each on 16 vCPUs (AMD EPYC).", "melt and quench of the insulator on the channel with PET-MAD, 10 runs (311 atoms): 1,179 to 1,653 s each on 16 vCPUs (AMD EPYC).", "r²SCAN relaxation of the stack in our DFT code, 10 runs (401 atoms): 376 to 906 s each on 16 vCPUs (AMD EPYC, Intel Xeon)."]}